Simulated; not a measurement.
{"formula": "YScCF2", "space_group": "P3m1", "property": "orbital make-up of the electronic states", "method": {"name": "r²SCAN, with Löwdin's projections of the states", "program": "our DFT code", "known_error": "In our tests on 61 crystals, our DFT code and VASP agreed within 0.05 eV on a centre and 1 point on a share nine times in ten, but another choice of orbitals often changes a share by 10 to 60% of itself, and typically moves a centre by 0.1 eV, or by 0.3 for an early metal's d and 0.7 for a metal's p."}, "notes": ["Our DFT code projects the states on free atoms' orbitals, made orthogonal by Löwdin's method, and our own script averages over energy, so counts and shares are approximate.", "A shell's centre is the mean energy of the middle 80% of its filled states, over all its element's atoms, and its marks are the means around their 10% and 90% points. Its count includes its share of the bonds, so a formally empty shell has one too.", "What a shell has below the lowest energy that is counted, as in the 2s bands of N, O and F, is left out, so its count can be short.", "Energies are from the valence-band top, and states are counted down to −12 eV. A shell may have gaps between its marks, so its centre is a mean and needn't be a level. Weight in a distant band can pull a mark far out, and the centre too.", "The shares of the highest filled and the lowest empty state are means over any states that are degenerate with them. Those within 0.3 eV can differ, since a flatter band nearby can outweigh that state.", "The rest of the states lies in shells that aren't named, such as most elements' outer s, or in no orbital, as between the atoms. Most metals' empty p shells aren't projected on, so their neighbours' counts and shares take in part of that weight.", "The d shells of Y and Sc are wide enough to take in part of the neighbours' states, so their weight in the filled states can be too high.", "The remaining notes are on the crystal's structure and ground state.", "The gap in r²SCAN is typically 20 to 30% too narrow, by our tests."], "structure": {"cell": {"a": 3.522, "c": 6.194}, "sites": [["Y", "1a", 0, 0, 0], ["Sc", "1b", "1/3", "2/3", 0.4204], ["C", "1c", "2/3", "1/3", 0.2208], ["F", "1a", 0, 0, 0.5801], ["F", "1b", "1/3", "2/3", 0.8148]], "relaxed_in": "r²SCAN", "starting_structure": "a calculated one from the Open Quantum Materials Database"}, "values": {"filled_shells": {"Y 4d": {"electrons_per_atom": 1.6, "centre_eV": -3.12, "lower_mark_eV": -8.4, "upper_mark_eV": -0.4}, "Sc 3d": {"electrons_per_atom": 1.4, "centre_eV": -2.42, "lower_mark_eV": -7.9, "upper_mark_eV": -0.3}, "C 2p": {"electrons_per_atom": 3.5, "centre_eV": -0.82, "lower_mark_eV": -1.6, "upper_mark_eV": -0.3}, "F 2p": {"electrons_per_atom": 5.6, "centre_eV": -6.55, "lower_mark_eV": -7.5, "upper_mark_eV": -5.8}}, "shares_within_0.3_eV_of_the_valence_band_top_percent": {"C 2p": 58, "Sc 3d": 21, "Y 4d": 16, "F 2p": 3, "the rest": 2}, "shares_within_0.3_eV_of_the_conduction_band_bottom_percent": {"Sc 3d": 52, "Y 4d": 40, "F 2p": 5, "C 2p": 2, "the rest": 2}, "shares_of_the_highest_filled_state_percent": {"C 2p": 58, "Sc 3d": 19, "Y 4d": 16, "F 2p": 6, "the rest": 1}, "shares_of_the_lowest_empty_state_percent": {"Sc 3d": 52, "Y 4d": 42, "F 2p": 4, "C 2p": 1, "the rest": 2}}, "ground_state": {"method": "r²SCAN", "program": "our DFT code", "energy_above_hull_meV_per_atom": 61, "magnetic_order": "none"}, "run_times": {"this_property": ["Our DFT code, r²SCAN single point with density of states (5 atoms, 256 k-points, 2,916-point k-mesh for the density of states): 16 s on 4 vCPUs (AMD EPYC)."]}}